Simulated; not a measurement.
{"formula": "CaGa2", "space_group": "P6_3/mmc", "property": "phonon-limited electrical resistivity", "method": {"name": "Harmonic phonons and their coupling to the electrons by linear response in r²SCAN, without spin–orbit coupling, and then the Boltzmann equation, whose result our own script scales to the converged plasma energy", "program": "dft", "known_error": "In our tests it gave 0.35 to 1.6 times the measured resistivities of 37 compounds, and typically 0.85 times."}, "notes": ["The mesh of phonons stands for a supercell 13 Å wide. The electrons' smearing of 0.4 eV, with which the phonons were calculated, can hide a weak charge-density wave. For the sums over the Fermi surface, the phonons and their coupling were interpolated onto a much denser mesh.", "The resistivity that is given without an axis is the inverse of the conductivity's mean over directions, the mean free path is a mean too, and the plasma energy a root mean square.", "In our tests on 20 superconductors, λ in r²SCAN was typically 1.5 times the value inferred from experiment."], "caution": "Some of these results are doubtful; see the notes after them.", "structure": {"cell": {"a": 4.443, "c": 7.363}, "sites": [["Ca", "2b", 0, 0, 0.25], ["Ga", "4f", "1/3", "2/3", 0.0433]], "relaxed_in": "r²SCAN", "starting_structure": "a calculated one from the Materials Project"}, "values": {"resistivity_300K_microohm_cm": 31, "resistivity_by_axis_300K_microohm_cm": {"a": 26, "c": 55}, "resistivity_rise_300K_percent_per_K": 0.36, "resistivity_77K_microohm_cm": 4.9, "resistivity_of_8nm_wire_along_best_of_three_axes_300K_microohm_cm": null, "current_weighted_mean_free_path_300K_nm": 32, "drude_lifetime_300K_fs": 42, "electronic_thermal_conductivity_by_wiedemann_franz_300K_W_per_m_K": 23, "plasma_energy_eV": 1.9, "plasma_energy_by_axis_eV": {"a": 2.1, "c": 1.5}, "root_mean_square_fermi_speed_1e6_m_per_s": 0.59, "states_of_both_spins_at_fermi_level_per_eV_per_atom": 0.09, "electron_phonon_coupling_lambda": 0.1, "transport_electron_phonon_coupling": 0.1, "phonon_energy_below_which_half_of_the_transport_coupling_lies_meV": 17, "phonon_energy_below_which_half_of_the_resistivity_at_77K_lies_meV": 14}, "ground_state": {"method": "r²SCAN", "program": "dft", "energy_above_hull_meV_per_atom": 0, "magnetic_order": "none"}, "notes_on_the_results": {"notes": ["In μΩ cm, the resistivity is 1207 times the transport coupling, λ_tr, over the square of the plasma energy in eV, times 0.96 for how fully 300 K excites the phonons, and times 1.03 for the rest: the current favours the states that scatter least, and the bands change within kT of the Fermi level. The rise with temperature and the value at 77 K are by Ziman's formula, which at 77 K lay 10 to 80% above the full Boltzmann equation in our tests.", "A square wire 8 nm wide along a, the best of three directions at right angles, would have 95.4 μΩ cm, if its walls scatter every electron diffusely. That isn't converged, so it isn't among the values.", "The mean free path isn't scaled to the converged plasma energy, and its convergence with the mesh for the Fermi surface wasn't checked. With an eighth of the points on the mesh for the Fermi surface, the resistivity comes out 8% lower, and changes by up to 11% along single directions, and the wire's differs by 71%. That is usually mostly the coarser mesh's own error, and no error bar. The full mesh's density of states is within 3% of the converged one. The phonons' own mesh wasn't refined. At q = (0.5, 0, 0) and q = (0.5, 0, 0.5) in the reciprocal axes of the cell that is given, where a distortion would double the primitive cell, the phonons are merely interpolated, so an instability there could be missed."]}, "run_times": {"this_property": ["r²SCAN single point, 2 runs (6 atoms): 7 s (75 k-points) and 9 s (847 k-points) on 4 vCPUs (AMD EPYC).", "r²SCAN relaxation (6 atoms, 405 k-points, 2 steps): 9 s on 4 vCPUs (AMD EPYC).", "r²SCAN DFPT electron–phonon coupling with its ground state, Boltzmann resistivity and Eliashberg equations (6 atoms, 144 k-points, 18-point q-mesh, 3,888-point fine k- and q-mesh): 12 min on 16 vCPUs (AMD EPYC).", "Together these used 3.3 vCPU-hours."]}}